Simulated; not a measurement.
{"formula": "AgWO4", "space_group": "P2/c", "property": "orbital make-up of the electronic states", "method": {"name": "r²SCAN, with Löwdin's projections of the states", "program": "our DFT code", "known_error": "In our tests on 61 crystals, our DFT code and VASP agreed within 0.05 eV on a centre and 1 point on a share nine times in ten, but another choice of orbitals often changes a share by 10 to 60% of itself, and typically moves a centre by 0.1 eV, or by 0.3 for an early metal's d and 0.7 for a metal's p."}, "notes": ["Our DFT code projects the states on free atoms' orbitals, made orthogonal by Löwdin's method, and our own script averages over energy, so counts and shares are approximate.", "A shell's centre is the mean energy of the middle 80% of its filled states, over all its element's atoms, and its marks are the means around their 10% and 90% points. Its count includes its share of the bonds, so a formally empty shell has one too.", "What a shell has below the lowest energy that is counted, as in the 2s bands of N, O and F, is left out, so its count can be short.", "Energies are from the valence-band top, and states are counted down to −12 eV. A shell may have gaps between its marks, so its centre is a mean and needn't be a level. Weight in a distant band can pull a mark far out, and the centre too.", "The shares of the highest filled and the lowest empty state are means over any states that are degenerate with them. Those within 0.3 eV can differ, since a flatter band nearby can outweigh that state.", "The rest of the states lies in shells that aren't named, such as most elements' outer s, or in no orbital, as between the atoms. Most metals' empty p shells aren't projected on, so their neighbours' counts and shares take in part of that weight.", "These states are calculated without spin–orbit coupling, which would split W 5d.", "The remaining notes are on the crystal's structure and ground state.", "r²SCAN can choose the wrong magnetic order, or give one to a crystal that really has none."], "caution": "The crystal's structure or ground state is in some doubt; see the notes after the results.", "structure": {"cell": {"a": 4.969, "b": 6.103, "c": 4.991, "beta": 93.4}, "sites": [["Ag", "2e", 0, 0.1812, 0.25], ["W", "2f", 0.5, 0.6685, 0.25], ["O", "4g", 0.2573, 0.1446, 0.5952], ["O", "4g", 0.2978, 0.4045, 0.0483]], "relaxed_in": "r²SCAN", "starting_structure": "a calculated one from the Open Quantum Materials Database"}, "values": {"filled_shells": {"Ag 4d": {"electrons_per_atom": 9.4, "centre_eV": -2.85, "lower_mark_eV": -5.2, "upper_mark_eV": -0.9}, "W 5d": {"electrons_per_atom": 3.1, "centre_eV": -4.74, "lower_mark_eV": -6.3, "upper_mark_eV": -2.1}, "O 2p": {"electrons_per_atom": 4.8, "centre_eV": -3.27, "lower_mark_eV": -5.9, "upper_mark_eV": -0.9}}, "shares_within_0.3_eV_of_the_valence_band_top_percent": {"O 2p": 61, "Ag 4d": 33, "W 5d": 3, "the rest": 3}, "shares_within_0.3_eV_of_the_conduction_band_bottom_percent": {"Ag 4d": 46, "O 2p": 43, "W 5d": 6, "the rest": 6}, "shares_of_the_highest_filled_state_percent": {"O 2p": 64, "Ag 4d": 31, "W 5d": 2, "the rest": 3}, "shares_of_the_lowest_empty_state_percent": {"O 2p": 45, "Ag 4d": 41, "W 5d": 11, "the rest": 3}}, "ground_state": {"method": "r²SCAN", "program": "our DFT code", "energy_above_hull_meV_per_atom": 44, "magnetic_order": "antiferromagnetic"}, "notes_on_the_results": {"notes": ["The remaining notes are on the crystal's structure and ground state.", "Without a U, the gap in r²SCAN of a compound with moments on an open d shell can be several times too narrow."]}, "run_times": {"this_property": ["Our DFT code, r²SCAN single point with density of states (24 atoms, 90 k-points, 594-point k-mesh for the density of states, spin-polarised): 2.0 min on 16 vCPUs (AMD EPYC)."]}}